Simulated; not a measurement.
{"formula": "RaCoTeO6", "space_group": "C2", "property": "relaxed structure and formation energy", "method": {"name": "r²SCAN+U (U = 2.3 eV on Co)", "program": "dft", "known_error": "On oxides and halides with a U in our tests, it missed measured formation enthalpies by 0.03 eV per atom and volumes by 1% on average."}, "notes": ["DFT took every step of the relaxation. No distortion of lower symmetry was looked for, except any that an order of spins or orbitals brings, so the crystal may be unstable against one.", "The values with spin–orbit coupling rest on a further run, with no atom moved and the spins started along c. All the others leave it out.", "The hull is built from a list of measured and predicted phases of these elements, in the same method. Most of those were relaxed by a learned potential and then loosely by DFT, which in a few left the potential's cell as it was.", "The energies of the metals with a U, and of O₂, F₂ and Cl₂, each have a shift that is fitted to measured formation enthalpies.", "A label such as O1 counts that element's sites, in the structure's order.", "The crystal's structure is within 0.1 Å of space group P312.", "The formation energy is relative to bcc Ra, Co's fitted energy, trigonal Te and O₂'s fitted energy.", "Our list of phases has no other structure of this formula, so none was compared.", "Nearly all the compounds of Ra from which the hull is built are copies of like elements' compounds, so a missing competing phase is likelier than usual.", "Radium has no stable isotope, so this crystal is radioactive.", "Its gap is called direct or indirect in the zone of the magnetic cell, which is twice as large as the crystal's primitive cell and folds its bands.", "In our tests on oxides, the gap in r²SCAN with a U missed measured ones by 0.5 eV on average, and was about as often too wide as too narrow.", "r²SCAN+U can choose the wrong magnetic order, or give one to a crystal that really has none.", "With a U, an order of the d orbitals can distort a crystal far more than it really does."], "caution": "Some of these results are doubtful; see the notes after them.", "values": {"formation_energy_eV_per_atom": -1.666, "energy_above_hull_meV_per_atom": 4, "band_gap_eV": 1.93, "gap_is_direct": true, "least_direct_gap_eV": 1.93, "density_g_per_cm3": 6.28, "volume_Å3_per_atom": 14.94, "magnetic_order": "antiferromagnetic", "kind_of_order_is_decided_in_this_method": true, "net_moment_μB_per_formula_unit": 0.0, "formation_energy_with_spin_orbit_eV_per_atom": -1.659, "band_gap_with_spin_orbit_eV": 1.91, "dimensions_of_bonding": 3, "is_polar": false, "nearest_neighbours_Å": {"Co–O": 1.85, "Te–O": 1.93, "Ra–O": 2.75}, "neighbours": {"Ra": "6 O (4 at 2.75 and 2 at 2.77 Å) [RaO₆ octahedron, angles 76 to 105°; 6 more O at 3.63 to 3.67 Å]", "Co": "6 O (2 at 1.85, 2 at 1.90 and 2 at 1.91 Å) [CoO₆ octahedron, angles 80 to 102°]", "Te": "6 O (4 at 1.93 and 2 at 1.95 Å) [TeO₆ octahedron, angles 78 to 101°]", "O1": "1 Co at 1.90 Å, 1 Te at 1.93 Å (Co–O–Te 101°) and 1 Ra at 2.75 Å", "O2": "1 Co at 1.85 Å, 1 Te at 1.95 Å (Co–O–Te 101°) and 1 Ra at 2.77 Å", "O3": "1 Co at 1.91 Å, 1 Te at 1.93 Å (Co–O–Te 99°) and 1 Ra at 2.75 Å"}, "lowest_mixture_of_other_formulas": [{"formula": "RaTeO4", "space_group": "Pbcn", "share_of_atoms": 0.667, "formation_energy_eV_per_atom": -1.997, "structure_is_by_analogy": true}, {"formula": "Co3O4", "space_group": "Fd-3m", "share_of_atoms": 0.259, "formation_energy_eV_per_atom": -1.309, "structure_is_from": "the Materials Project"}, {"formula": "O2", "share_of_atoms": 0.074}], "energy_above_that_mixture_meV_per_atom": 4}, "structure": {"cell": {"a": 5.101, "b": 8.762, "c": 6.015, "beta": 90.54}, "sites": [["Ra", "2a", 0, 0, 0], ["Co", "2b", 0, 0.6701, 0.5], ["Te", "2b", 0, 0.3329, 0.5], ["O", "4c", 0.1097, 0.5032, 0.6806], ["O", "4c", 0.1888, 0.8024, 0.6799], ["O", "4c", 0.1976, 0.1918, 0.681]], "relaxed_in": "r²SCAN+U (U = 2.3 eV on Co)", "before_relaxation": {"source": "a guess, made by putting other elements into another crystal's structure, with its cell estimated from like compounds, by learned potentials and a fit to DFT's volumes", "space_group": "P312", "cell": {"a": 5.095, "c": 5.859}, "sites": [["Ra", "1a", 0, 0, 0], ["Co", "1d", "1/3", "2/3", 0.5], ["Te", "1f", "2/3", "1/3", 0.5], ["O", "6l", 0.0075, 0.3915, 0.6861]]}}, "notes_on_the_results": {"notes": ["The crystal's relaxation began in space group P312 with 9 atoms in the primitive cell, and didn't keep that symmetry.", "Through its 6 O, Ra shares corners with 6 Co and 6 Te. Through its 6 O, Co shares edges with 3 Te, and corners with 6 Ra. Through its 6 O, Te shares edges with 3 Co, and corners with 6 Ra.", "The relaxed crystal is itself among the listed phases, one built by analogy with a form of BaCoTeO₆.", "Occupations of the d shells' natural orbitals, out of 1 for each spin, with U = 2.3 eV on Co: Co, majority 1.00 × 2, 0.99, 0.54, 0.52 and minority 0.99 × 2, 0.44, 0.37, 0.22.", "The electrons with a U may settle in several states, and this is the lowest that a search found in this cell. The orbitals with a U have less symmetry than the starting structure, and the atoms were free to follow."]}, "run_times": {"relaxation_and_ground_state": ["r²SCAN+U single point, 29 runs: from 23 s (9 atoms, 63 k-points, light settings) to 3.1 min (9 atoms, 192 k-points, spin-polarised, light settings) on 4 vCPUs (Intel Xeon), summing to 36 min.", "r²SCAN+U single point, 7 runs (18 atoms, spin-polarised): from 15 s (48 k-points, light settings) to 4.0 min (144 k-points) on 16 vCPUs, summing to 8.6 min.", "r²SCAN+U search for the lowest filling of the orbitals, 4 runs (spin-polarised, light settings): from 20 s (18 atoms, 12 k-points) to 5.2 min (9 atoms, 3×3×3 k-mesh) on 4 vCPUs (Intel Xeon), summing to 9.2 min.", "r²SCAN+U relaxation (9 atoms, 81 k-points, spin-polarised, 7 steps): 5.4 min on 4 vCPUs (Intel Xeon).", "r²SCAN+U relaxation, 8 runs (spin-polarised): from 59 s (9 atoms, 288 k-points, 2 steps) to 38 min (18 atoms, 120 k-points, 17 steps) on 16 vCPUs, summing to 84 min.", "r²SCAN+U single point with band energies, 2 runs (18 atoms, 180 k-points, spin-polarised): 60 s (bands at 5 k-points) and 2.5 min (bands at 78 k-points) on 16 vCPUs.", "r²SCAN+U single point with band energies (18 atoms, 24 k-points, bands at 10 k-points, spin-polarised): 77 s on 4 vCPUs (Intel Xeon).", "r²SCAN+U+SOC single point with band energies (18 atoms, 24 k-points, bands at 10 k-points): 73 s on 16 vCPUs (AMD EPYC).", "Together these used 29 vCPU-hours."]}}